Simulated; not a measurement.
{"formula": "NH4Al(CO3)(OH)2", "space_group": "Pnma", "property": "Seebeck coefficient against doping and temperature", "of": {"carriers": "holes"}, "method": {"name": "Boltzmann equation at a constant relaxation time, on HSE06's bands with spin–orbit coupling, as our own script fitted them to its levels and r²SCAN's", "program": "The DFT code and BoltzTraP2 26.3.1", "known_error": "In our only tests with gaps over 1 eV in r²SCAN, on three oxides and TiCoSb, whose gaps reach 2.2 eV, it fell short of all 14 measured coefficients, typically by a third. Our checks add no k-points between the lines that a note describes, so a value can occasionally be off by several times what they show, above all where many bands cross near an edge, as in a supercell."}, "notes": ["Each mass is that of one parabolic band with as many holes and the same conductivity or Seebeck coefficient.", "The values without an axis are for grains of all orientations side by side.", "While one sign of carrier conducts, the coefficient depends on how the relaxation time changes with energy, and not on its length. The second set of values has scattering in proportion to the density of states, which in doped crystals missed measurements by more, nearly always falling short, and sometimes had the wrong sign.", "Doping only moves the Fermi level in the static crystal's bands, which is crude at 10²¹ per cm³. Phonon drag and polarons are left out, and whether the crystal can be so doped or so heated isn't calculated.", "The remaining notes are on the crystal's structure and ground state.", "The gap in r²SCAN+rVV10 is typically 20 to 30% too narrow, by our tests."], "caution": "Some of these results are doubtful; see the notes after them.", "values": {"net_doping_per_cm3": [1e+18, 1e+19, 1e+20, 1e+21], "seebeck_coefficient_microvolt_per_K": {"300 K": [696, 498, 302, 124], "600 K": [773, 575, 377, 183], "900 K": [807, 609, 410, 212]}, "seebeck_coefficient_with_scattering_by_density_of_states_microvolt_per_K": {"300 K": [636, 438, 244, 76], "600 K": [723, 525, 327, 135], "900 K": [768, 570, 371, 174]}, "seebeck_coefficient_by_axis_microvolt_per_K": {"a": {"300 K": [705, 507, 312, 135], "600 K": [782, 584, 386, 191], "900 K": [812, 614, 416, 217]}, "b": {"300 K": [676, 478, 282, 100], "600 K": [757, 559, 361, 169], "900 K": [804, 605, 407, 212]}, "c": {"300 K": [686, 488, 291, 107], "600 K": [758, 560, 362, 167], "900 K": [795, 597, 399, null]}}, "conductivity_over_relaxation_time_1e18_per_ohm_m_s": {"300 K": [0.0056, 0.056, 0.55, 4.7], "600 K": [0.0037, 0.037, 0.36, 3.2], "900 K": [0.0025, 0.025, 0.25, 2.2]}, "conductivity_over_relaxation_time_by_axis_1e18_per_ohm_m_s": {"a": {"300 K": [0.0097, 0.097, 0.96, 8.6], "600 K": [0.0069, 0.069, 0.68, 6.2], "900 K": [0.0048, 0.048, 0.48, 4.4]}, "b": {"300 K": [0.0018, 0.018, 0.17, 1.3], "600 K": [0.00099, 0.0098, 0.097, 0.81], "900 K": [0.00064, 0.0064, 0.063, 0.56]}, "c": {"300 K": [0.0054, 0.054, 0.53, 4.2], "600 K": [0.0032, 0.032, 0.31, 2.6], "900 K": [0.002, 0.02, 0.2, null]}}, "fermi_level_below_the_valence_band_top_eV": {"300 K": [-0.15, -0.09, -0.02, 0.05], "600 K": [-0.36, -0.24, -0.12, 0.01], "900 K": [-0.6, -0.42, -0.24, -0.05]}, "conductivity_mass_in_electron_masses": {"300 K": [5.0, 5.0, 5.1, 6.0], "600 K": [7.7, 7.7, 7.8, 8.8], "900 K": [11, 11, 11, 13]}, "seebeck_mass_in_electron_masses": {"300 K": [4.8, 4.8, 4.8, 4.7], "600 K": [4.4, 4.4, 4.3, 4.1], "900 K": [3.8, 3.8, 3.8, 3.6]}, "highest_power_factor_over_relaxation_time_1e10_W_per_m_K2_s": {"300 K": 7.8, "600 K": 11, "900 K": 10}, "doping_at_that_power_factor_per_cm3": {"300 K": 6e+20, "600 K": 9e+20, "900 K": 1e+21}, "seebeck_coefficient_at_that_power_factor_microvolt_per_K": {"300 K": 165, "600 K": 189, "900 K": 212}, "gap_of_these_bands_eV": 7.39}, "structure": {"cell": {"a": 5.7, "b": 6.488, "c": 11.863}, "sites": [["N", "4c", 0.2324, 0.25, 0.1041], ["H", "4c", 0.0561, 0.25, 0.0833], ["H", "4c", 0.334, 0.25, 0.0323], ["H", "8d", 0.2334, 0.6225, 0.6541], ["H", "8d", 0.2384, 0.5279, 0.8338], ["Al", "4c", 0.484, 0.25, 0.7504], ["C", "4c", 0.2375, 0.25, 0.5387], ["O", "4c", 0.0373, 0.25, 0.5911], ["O", "4c", 0.2424, 0.25, 0.4317], ["O", "4c", 0.4313, 0.25, 0.5945], ["O", "8d", 0.2337, 0.058, 0.7664]], "relaxed_in": "r²SCAN+rVV10", "starting_structure": "a calculated one from the Materials Cloud three-dimensional crystals database, as copied in the data set Massive Atomic Diversity"}, "ground_state": {"method": "r²SCAN+rVV10", "program": "dft", "energy_above_hull_meV_per_atom": 0, "magnetic_order": "none"}, "notes_on_the_results": {"notes": ["The bands are r²SCAN's, corrected by a fit to HSE06's own levels at 35 k-points. Near the edges the fit misses a point that is left out of it by about 5 meV, on average.", "The bands have a gap of 7.39 eV, against a gap of 6.09 eV in r²SCAN with spin–orbit coupling.", "Within 0.3 eV of their top, the valence bands have maxima at Γ (one valley), at the zone-boundary point k = (0, 0.5, 0.5) (one valley, 0.07 eV lower) and at the zone-boundary point k = (0, 0.5, 0) (one valley, 0.16 eV lower). Here k is in the reciprocal axes of the conventional cell. Valleys with a barrier of under 15 meV between them count as one. Where two bands cross, the interpolation can make the crossing look like a valley.", "The sums count the calculated bands' states within 1.2 eV of the band edges, with BoltzTraP2's limit on the Fermi function's argument (fd._FD_XMAX) set to 60. For the second set, our script finds the mean squared velocity at each energy in bins of 0.005 meV, on up to eight randomly shifted k-meshes.", "BoltzTraP2 interpolated the bands from 360 k-points that symmetry leaves distinct, and misses further points near the edges by about 1 meV. The crystal's lattice planes lie up to 11.9 Å apart, so each k-point near a band edge was put on a line of 16 across the zone, at right angles to those planes. As a check, the sums were repeated with lines of half as many, and with a Fourier series that is smoother from one line to the next, each time with other random shifts. That changes the given tables of Seebeck coefficients and conductivities by 5% or less, with a coefficient's size taken as at least 86 μV/K and at most 500. Any that it changes by over 5%, or doesn't give, is null, as is an axis's coefficient wherever its conductivity is. So is any mass or power factor that rests on one, or itself changes by over 10%, or whose best doping isn't settled.", "The highest power factor is sought among the dopings of 10¹⁷ to 10²¹ per cm³ that give the coefficient the carriers' own sign, and leave the Fermi level within 0.5 eV of the gap. At 900 K it is still rising at one of those limits."]}, "run_times": {"this_property": ["r²SCAN single point (56 atoms, 24 k-points): 20 s on 4 vCPUs (AMD EPYC).", "r²SCAN single point (56 atoms, 100 k-points): 12 s on 16 vCPUs (AMD EPYC).", "r²SCAN single point with band energies, 2 runs (56 atoms, 24 k-points): 8 s (bands at 4 k-points) and 15 s (bands at 47 k-points) on 16 vCPUs (AMD EPYC).", "r²SCAN+SOC single point with band energies, 5 runs (56 atoms, 24 k-points): from 18 s (bands at 4 k-points) to 53 s (bands at 50 k-points) on 16 vCPUs, summing to 2.6 min.", "Gaussian-process model of a hybrid's correction to the bands, 3 runs: 1 to 2 s each on 4 vCPUs (Intel Xeon), summing to 4 s.", "HSE06+SOC single point with band energies, 3 runs (56 atoms, 8 k-points, light settings): from 94 s to 3.4 min (both of those: bands at 9 k-points) on 32 vCPUs, summing to 6.6 min.", "r²SCAN+SOC single point with band energies, 4 runs (56 atoms, 24 k-points, bands at 72 k-points): 95 s to 4.0 min each on 16 vCPUs (Intel Xeon), summing to 9.1 min.", "BoltzTraP2, band interpolation and Boltzmann transport, 3 runs (56 atoms): from 20 s (23 bands, 195 irreducible k-points) to 25 s (24 bands, 360 irreducible k-points) on 4 vCPUs (AMD EPYC), summing to 69 s.", "BoltzTraP2, band interpolation and search for valleys (56 atoms, 24 bands, 78 irreducible k-points): 2 s on 4 vCPUs (AMD EPYC).", "Together these used 6.9 vCPU-hours."]}}